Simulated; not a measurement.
{"formula": "Sr3YbMn2O8", "space_group": "Amm2", "property": "plasma frequency and Fermi velocity", "method": {"name": "r²SCAN+U (U = 1.7 eV on Mn)", "program": "The DFT code and BoltzTraP2 26.3.1", "known_error": "In our tests on 28 metals, its plasma frequencies missed the measured ones by 13% in the median and were mostly too high, most of all in the magnets Fe and FeSn, at 1.7 and 2.6 times the measured."}, "notes": ["BoltzTraP2 interpolated the bands from 13874 irreducible k-points. The sums over the Fermi surface are at 300 K, without spin–orbit coupling, averaged over magnetic domains. The plasma frequency is Drude's, unscreened. All electrons are taken to have one mean free path λ, which isn't calculated. Correlations that make electrons heavier are left out.", "These figures depend on the U, and this method can leave a real Mott insulator metallic.", "These are the figures of the magnetic order that is given, and can change much with that order.", "The remaining notes are on the crystal's structure and ground state.", "r²SCAN binds trivalent Yb too weakly, by about 0.6 eV for each Yb atom beyond its usual error, and divalent YbCl₂ by 0.4, in our tests against measurement. It also puts Yb's filled 4f levels too high, which narrows the gap of a compound of divalent Yb or closes it.", "r²SCAN+U can choose the wrong magnetic order, or give one to a crystal that really has none."], "caution": "Some of these results are doubtful; see the notes after them.", "values": {"plasma_frequency_eV": 1.69, "rms_fermi_velocity_1e5_m_per_s": 1.56, "resistivity_times_mean_free_path_1e-16_ohm_m2": 59.1, "lowest_plasma_frequency_eV": 0.08, "highest_plasma_frequency_eV": 2.11, "resistivity_times_mean_free_path_along_best_axis_1e-16_ohm_m2": 37.8, "resistivity_times_mean_free_path_along_worst_axis_1e-16_ohm_m2": null, "spin_polarisation_of_current_percent": 100}, "structure": {"cell": {"a": 5.41, "b": 5.403, "c": 12.16}, "sites": [["Sr", "2a", 0, 0, 0], ["Sr", "2a", 0, 0, 0.289], ["Sr", "2b", 0.5, 0, 0.4973], ["Yb", "2b", 0.5, 0, 0.7779], ["Mn", "2a", 0, 0, 0.6442], ["Mn", "2b", 0.5, 0, 0.1428], ["O", "2a", 0, 0, 0.4877], ["O", "2a", 0, 0, 0.8032], ["O", "2b", 0.5, 0, 0.3004], ["O", "2b", 0.5, 0, 0.9719], ["O", "8f", 0.258, 0.244, 0.6487]], "relaxed_in": "r²SCAN+U (U = 1.7 eV on Mn)", "starting_structure": "a guess, made by putting other elements into another crystal's structure, and relaxing or resizing it with learned potentials"}, "ground_state": {"method": "r²SCAN+U", "program": "dft", "energy_above_hull_meV_per_atom": 33, "magnetic_order": "ferrimagnetic", "kind_of_order_is_decided_in_this_method": false}, "notes_on_the_results": {"notes": ["The plasma frequency is 2.11 eV along b, 2.03 along a and 0.08 along c, with a root mean square of 1.69.", "The resistivity times λ is 37.8 × 10⁻¹⁶ Ω m² along b, 41.6 along a and 4100 along c, with a harmonic mean of 59.1. A product of over 999 isn't given as a value, since it is only rough, and the k-mesh's noise can make it far too low.", "The mean plasma frequency is 1.69 eV for the majority spin and 0.00 eV for the minority spin, which add in squares. In these sums the two spins have 0.57 and 0.00 states per eV and atom. With one relaxation time, the current's spin polarisation is 100%, in favour of the majority spin.", "A plasma frequency under 0.2 eV may be mostly the k-mesh's noise.", "The remaining notes are on the crystal's structure and ground state.", "The magnetic order is undecided, since the states that were compared may fill their orbitals differently.", "The crystal comes out as a metal with its U, which suits insulators: a U favours moments, and an order of charges or orbitals that would open a gap can be missed."]}, "run_times": {"this_property": ["r²SCAN+U single point with band energies, 46 runs (14 atoms, 504 k-points, spin-polarised): from 7.2 min (bands at 595 k-points) to 23 min (bands at 631 k-points) on 16 vCPUs, summing to 10 h.", "BoltzTraP2, band interpolation and Boltzmann transport, 4 runs (14 atoms, 3 bands): from 3 s (125 irreducible k-points) to 23 s (2,382 irreducible k-points) on 4 vCPUs (AMD EPYC), summing to 34 s.", "BoltzTraP2, band interpolation and Boltzmann transport, 2 runs (14 atoms, 3 bands): 85 s (6,556 irreducible k-points) and 12 min (13,874 irreducible k-points) on 32 vCPUs (AMD EPYC).", "Together these used 170 vCPU-hours."]}}